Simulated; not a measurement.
{"material": "In₀.₁₂₅Al₀.₈₇₅N/Al₀.₂₅Ga₀.₇₅N on GaN(0001)", "family": "junctions of wurtzite nitrides and oxides", "design": {"substrate": "GaN", "face": "0001", "first": "In0.125Al0.875N", "second": "Al0.25Ga0.75N"}, "junction": "In₀.₁₂₅Al₀.₈₇₅N/Al₀.₂₅Ga₀.₇₅N on GaN(0001)", "substrate": "GaN", "face": "0001", "method": "VASP. Each layer is strained to the substrate's lattice and relaxed in r²SCAN+rVV10. Its band edges are HSE06's, plus the shift that spin–orbit coupling gives the valence edge in r²SCAN. A superlattice of the two, relaxed in r²SCAN, lines them up. An alloy's conduction edge is the centre of its lowest unfolded valley.", "check_against_measurements": {"summary": "Against ten measured wurtzite junctions, all with GaN or ZnO as one side, changes in the barrier for holes were worse than predicting none. That comes from ScAlN on GaN, which missed a second-hand value (Jin et al., 2020, as quoted by Lonergan et al., 2026) by 0.79 eV. Our DFT code gives the same barrier within 0.01, and the cause is unchecked. Scandium was left out of these rules after that was seen. The other nine missed by 0.07 on average, where their measured barriers average only 0.11 and none is over 0.25, so they miss the bar too. Of four barriers for electrons, two came out at about half the measured value, and one at over twice it. Larger barriers are unchecked, and the gaps weren't scored.", "properties": {"barrier for electrons": {"bar": "missed, with only four measured junctions against the six needed, which were 0.18 eV off on barriers that average 0.33", "least_change_taken_as_resolved": "0.35 eV"}, "barrier for holes": {"bar": "missed, with an error in a change of 0.25 eV, or 0.09 without one junction with scandium, where predicting no change has 0.17 and the bar is half of that", "least_change_taken_as_resolved": "0.35 eV"}}, "failed": {"barrier for holes, counting one junction with scandium, which was then left out of the family": "an error in a change of 0.25 eV, against a bar of 0.09 and 0.17 for predicting no change"}}, "limits": "The atoms are at rest and the interfaces abrupt. Each layer is taken as coherent and uniform, whether or not it could be grown so. This method's gaps are mostly too small, by up to about 0.3 eV in cubic III–V compounds, 0.5 in cubic II–VI ones and 0.9 in ZnO, so it can close a narrow gap that is really open. On this polar face the layers' polarisation gives them fields. The barriers are the steps at the interfaces, without those. An alloy's small cell can split its top valence bands without any strain, which lifts its valence edge. The small cell also mixes the valleys, so the conduction edge can lie 0.3 eV above the cell's lowest level, and is then uncertain by about 0.1. The line-up is the mean over two cuts of the alloy's cell, of which the first is shown.", "definition": "A barrier is the step in energy that a carrier meets in passing from the first layer into the second, as the mean of the superlattice's two interfaces. For electrons it is the second layer's conduction edge less the first's, and for holes the first layer's valence edge less the second's.", "barriers_eV": {"HSE06": {"electrons": -0.354, "holes": -0.3}, "HSE06 with spin–orbit coupling": {"electrons": -0.354, "holes": -0.301}}, "alignment_as_calculated": "of type I, with both carriers in the second layer, though its smaller barrier is near enough to zero for the method's error to change the type", "fields_along_0001_in_the_superlattices_layers_MV_per_cm": [3.1, -2.2], "first_layer": {"material": "In0.125Al0.875N", "cell": "one special quasirandom structure of 32 atoms", "unstrained_a_by_Vegards_law_A": 3.157, "mean_strain_in_plane_percent": 0.79, "strain_along_growth_axis_percent": -0.35, "mean_tensile_stress_in_plane_GPa": 3.5, "mean_bond_lengths_A": {"Al–N": 1.909, "In–N": 2.1}, "band_gap_eV": {"HSE06": 4.338, "HSE06 with spin–orbit coupling": 4.338}, "HSE06_valleys_above_conduction_edge_eV": {"Γ": [0.0], "U": [1.48, 1.49, 1.48], "K": [1.84], "M": [2.26, 2.24, 2.26]}, "r2SCAN_splitting_of_top_two_valence_bands_by_strain_and_the_cells_low_symmetry_eV": 0.122, "structure_before_relaxing": {"cell_A": [[6.364, 0.0, 0.0], [-3.182, 5.511, 0.0], [0.0, 0.0, 10.078]], "symbols": ["In", "N", "Al", "N", "Al", "N", "Al", "N", "Al", "N", "In", "N", "Al", "N", "Al", "N", "Al", "N", "Al", "N", "Al", "N", "Al", "N", "Al", "N", "Al", "N", "Al", "N", "Al", "N"], "positions_A": [[0.0, 1.837, 1.26], [0.0, 1.837, 3.149], [1.591, 0.919, 3.779], [1.591, 0.919, 0.63], [0.0, 1.837, 6.299], [0.0, 1.837, 8.189], [1.591, 0.919, 8.818], [1.591, 0.919, 5.669], [-1.591, 4.593, 1.26], [-1.591, 4.593, 3.149], [0.0, 3.674, 3.779], [0.0, 3.674, 0.63], [-1.591, 4.593, 6.299], [-1.591, 4.593, 8.189], [0.0, 3.674, 8.818], [0.0, 3.674, 5.669], [3.182, 1.837, 1.26], [3.182, 1.837, 3.149], [4.773, 0.919, 3.779], [4.773, 0.919, 0.63], [3.182, 1.837, 6.299], [3.182, 1.837, 8.189], [4.773, 0.919, 8.818], [4.773, 0.919, 5.669], [1.591, 4.593, 1.26], [1.591, 4.593, 3.149], [3.182, 3.674, 3.779], [3.182, 3.674, 0.63], [1.591, 4.593, 6.299], [1.591, 4.593, 8.189], [3.182, 3.674, 8.818], [3.182, 3.674, 5.669]]}, "structure_after_relaxing": {"cell_A": [[6.364, 0.0, 0.0], [-3.182, 5.511, 0.0], [0.0, 0.0, 10.091]], "symbols": ["In", "N", "Al", "N", "Al", "N", "Al", "N", "Al", "N", "In", "N", "Al", "N", "Al", "N", "Al", "N", "Al", "N", "Al", "N", "Al", "N", "Al", "N", "Al", "N", "Al", "N", "Al", "N"], "positions_A": [[-0.0, 1.823, 1.212], [-0.0, 1.698, 3.331], [1.598, 0.904, 3.81], [1.73, 0.857, 0.556], [-0.0, 1.807, 6.335], [-0.0, 1.82, 8.252], [1.617, 0.911, 8.773], [1.601, 0.899, 5.729], [-1.598, 4.612, 1.183], [-1.717, 4.679, 3.086], [0.0, 3.72, 3.814], [0.0, 3.822, 0.577], [-1.614, 4.589, 6.344], [-1.616, 4.591, 8.229], [0.0, 3.694, 8.759], [-0.0, 3.671, 5.941], [3.182, 1.826, 1.23], [3.182, 1.835, 3.18], [4.766, 0.904, 3.81], [4.634, 0.857, 0.556], [3.182, 1.84, 6.282], [3.182, 1.85, 8.177], [4.747, 0.911, 8.773], [4.763, 0.899, 5.729], [1.598, 4.612, 1.183], [1.717, 4.679, 3.086], [3.182, 3.693, 3.738], [3.182, 3.661, 0.63], [1.614, 4.589, 6.344], [1.616, 4.591, 8.229], [3.182, 3.663, 8.812], [3.182, 3.676, 5.674]]}}, "second_layer": {"material": "Al0.25Ga0.75N", "cell": "one special quasirandom structure of 32 atoms", "unstrained_a_by_Vegards_law_A": 3.162, "mean_strain_in_plane_percent": 0.63, "strain_along_growth_axis_percent": -0.18, "mean_tensile_stress_in_plane_GPa": 3.1, "mean_bond_lengths_A": {"Al–N": 1.901, "Ga–N": 1.952}, "band_gap_eV": {"HSE06": 3.684, "HSE06 with spin–orbit coupling": 3.683}, "HSE06_valleys_above_conduction_edge_eV": {"Γ": [0.0], "U": [1.89, 1.89, 1.88], "K": [2.65], "M": [2.69, 2.66, 2.66]}, "r2SCAN_splitting_of_top_two_valence_bands_by_strain_and_the_cells_low_symmetry_eV": 0.035, "structure_before_relaxing": {"cell_A": [[6.364, 0.0, 0.0], [-3.182, 5.511, 0.0], [0.0, 0.0, 10.217]], "symbols": ["Al", "N", "Ga", "N", "Ga", "N", "Ga", "N", "Ga", "N", "Al", "N", "Ga", "N", "Ga", "N", "Ga", "N", "Ga", "N", "Al", "N", "Ga", "N", "Ga", "N", "Ga", "N", "Al", "N", "Ga", "N"], "positions_A": [[0.0, 1.837, 1.277], [0.0, 1.837, 3.193], [1.591, 0.919, 3.831], [1.591, 0.919, 0.639], [0.0, 1.837, 6.386], [0.0, 1.837, 8.302], [1.591, 0.919, 8.94], [1.591, 0.919, 5.747], [-1.591, 4.593, 1.277], [-1.591, 4.593, 3.193], [0.0, 3.674, 3.831], [0.0, 3.674, 0.639], [-1.591, 4.593, 6.386], [-1.591, 4.593, 8.302], [0.0, 3.674, 8.94], [0.0, 3.674, 5.747], [3.182, 1.837, 1.277], [3.182, 1.837, 3.193], [4.773, 0.919, 3.831], [4.773, 0.919, 0.639], [3.182, 1.837, 6.386], [3.182, 1.837, 8.302], [4.773, 0.919, 8.94], [4.773, 0.919, 5.747], [1.591, 4.593, 1.277], [1.591, 4.593, 3.193], [3.182, 3.674, 3.831], [3.182, 3.674, 0.639], [1.591, 4.593, 6.386], [1.591, 4.593, 8.302], [3.182, 3.674, 8.94], [3.182, 3.674, 5.747]]}, "structure_after_relaxing": {"cell_A": [[6.364, 0.0, 0.0], [-3.182, 5.511, 0.0], [0.0, 0.0, 10.238]], "symbols": ["Al", "N", "Ga", "N", "Ga", "N", "Ga", "N", "Ga", "N", "Al", "N", "Ga", "N", "Ga", "N", "Ga", "N", "Ga", "N", "Al", "N", "Ga", "N", "Ga", "N", "Ga", "N", "Al", "N", "Ga", "N"], "positions_A": [[-0.002, 1.839, 1.278], [-0.004, 1.877, 3.183], [1.586, 0.923, 3.83], [1.555, 0.938, 0.673], [0.0, 1.843, 6.38], [-0.0, 1.839, 8.323], [1.593, 0.923, 8.95], [1.625, 0.94, 5.781], [-1.59, 4.59, 1.278], [-1.56, 4.571, 3.239], [0.001, 3.669, 3.828], [0.002, 3.634, 0.667], [-1.582, 4.59, 6.378], [-1.586, 4.593, 8.329], [0.007, 3.675, 8.951], [0.037, 3.692, 5.725], [3.183, 1.837, 1.269], [3.184, 1.839, 3.212], [4.776, 0.92, 3.839], [4.809, 0.936, 0.664], [3.184, 1.836, 6.385], [3.182, 1.833, 8.281], [4.771, 0.915, 8.94], [4.74, 0.9, 5.8], [1.589, 4.593, 1.28], [1.558, 4.574, 3.233], [3.179, 3.674, 3.85], [3.179, 3.676, 0.641], [1.586, 4.591, 6.372], [1.585, 4.593, 8.271], [3.175, 3.673, 8.927], [3.148, 3.654, 5.81]]}}, "superlattice_before_relaxing": {"cell_A": [[6.364, 0.0, 0.0], [-3.182, 5.511, 0.0], [0.0, 0.0, 30.493]], "symbols": ["In", "N", "Al", "N", "Al", "N", "Al", "N", "Al", "N", "In", "N", "Al", "N", "Al", "N", "Al", "N", "Al", "N", "Al", "N", "Al", "N", "Al", "N", "Al", "N", "Al", "N", "Al", "N", "In", "N", "Al", "N", "Al", "N", "In", "N", "Al", "N", "Al", "N", "Al", "N", "Al", "N", "Al", "N", "Ga", "N", "Ga", "N", "Ga", "N", "Ga", "N", "Al", "N", "Ga", "N", "Ga", "N", "Ga", "N", "Ga", "N", "Al", "N", "Ga", "N", "Ga", "N", "Ga", "N", "Al", "N", "Ga", "N", "Al", "N", "Ga", "N", "Ga", "N", "Al", "N", "Ga", "N", "Ga", "N", "Ga", "N", "Ga", "N"], "positions_A": [[-0.0, 1.823, 1.212], [-0.0, 1.698, 3.331], [1.598, 0.904, 3.81], [1.73, 0.857, 0.556], [-0.0, 1.807, 6.335], [-0.0, 1.82, 8.252], [1.617, 0.911, 8.773], [1.601, 0.899, 5.729], [-1.598, 4.612, 1.183], [-1.717, 4.679, 3.086], [-0.0, 3.72, 3.814], [-0.0, 3.822, 0.577], [-1.614, 4.589, 6.344], [-1.616, 4.591, 8.229], [-0.0, 3.694, 8.759], [-0.0, 3.671, 5.941], [3.182, 1.826, 1.23], [3.182, 1.835, 3.18], [4.766, 0.904, 3.81], [4.634, 0.857, 0.556], [3.182, 1.84, 6.282], [3.182, 1.85, 8.177], [4.747, 0.911, 8.773], [4.763, 0.899, 5.729], [1.598, 4.612, 1.183], [1.717, 4.679, 3.086], [3.182, 3.693, 3.738], [3.182, 3.661, 0.63], [1.614, 4.589, 6.344], [1.616, 4.591, 8.229], [3.182, 3.663, 8.812], [3.182, 3.676, 5.674], [-0.0, 1.823, 11.303], [-0.0, 1.698, 13.422], [1.598, 0.904, 13.901], [1.73, 0.857, 10.647], [-1.598, 4.612, 11.274], [-1.717, 4.679, 13.177], [-0.0, 3.72, 13.905], [-0.0, 3.822, 10.668], [3.182, 1.826, 11.321], [3.182, 1.835, 13.271], [4.766, 0.904, 13.901], [4.634, 0.857, 10.647], [1.598, 4.612, 11.274], [1.717, 4.679, 13.177], [3.182, 3.693, 13.83], [3.182, 3.661, 10.722], [-0.002, 1.839, 16.414], [-0.004, 1.877, 18.32], [1.586, 0.923, 18.966], [1.555, 0.938, 15.809], [0.0, 1.843, 21.516], [-0.0, 1.839, 23.459], [1.593, 0.923, 24.087], [1.625, 0.94, 20.917], [-1.59, 4.59, 16.415], [-1.56, 4.571, 18.375], [0.001, 3.669, 18.965], [0.002, 3.634, 15.803], [-1.582, 4.59, 21.515], [-1.586, 4.593, 23.465], [0.007, 3.675, 24.088], [0.037, 3.692, 20.862], [3.183, 1.837, 16.406], [3.184, 1.839, 18.349], [4.776, 0.92, 18.976], [4.809, 0.936, 15.8], [3.184, 1.836, 21.521], [3.182, 1.833, 23.418], [4.771, 0.915, 24.077], [4.74, 0.9, 20.937], [1.589, 4.593, 16.417], [1.558, 4.574, 18.37], [3.179, 3.674, 18.987], [3.179, 3.676, 15.778], [1.586, 4.591, 21.508], [1.585, 4.593, 23.407], [3.175, 3.673, 24.064], [3.148, 3.654, 20.947], [-0.002, 1.839, 26.652], [-0.004, 1.877, 28.558], [1.586, 0.923, 29.204], [1.555, 0.938, 26.047], [-1.59, 4.59, 26.653], [-1.56, 4.571, 28.613], [0.001, 3.669, 29.203], [0.002, 3.634, 26.041], [3.183, 1.837, 26.644], [3.184, 1.839, 28.587], [4.776, 0.92, 29.214], [4.809, 0.936, 26.038], [1.589, 4.593, 26.655], [1.558, 4.574, 28.608], [3.179, 3.674, 29.225], [3.179, 3.676, 26.016]]}, "superlattice_after_relaxing": {"cell_A": [[6.364, 0.0, 0.0], [-3.182, 5.511, 0.0], [0.0, 0.0, 30.493]], "symbols": ["In", "N", "Al", "N", "Al", "N", "Al", "N", "Al", "N", "In", "N", "Al", "N", "Al", "N", "Al", "N", "Al", "N", "Al", "N", "Al", "N", "Al", "N", "Al", "N", "Al", "N", "Al", "N", "In", "N", "Al", "N", "Al", "N", "In", "N", "Al", "N", "Al", "N", "Al", "N", "Al", "N", "Al", "N", "Ga", "N", "Ga", "N", "Ga", "N", "Ga", "N", "Al", "N", "Ga", "N", "Ga", "N", "Ga", "N", "Ga", "N", "Al", "N", "Ga", "N", "Ga", "N", "Ga", "N", "Al", "N", "Ga", "N", "Al", "N", "Ga", "N", "Ga", "N", "Al", "N", "Ga", "N", "Ga", "N", "Ga", "N", "Ga", "N"], "positions_A": [[-0.0, 1.836, 1.245], [-0.001, 1.703, 3.353], [1.597, 0.907, 3.828], [1.725, 0.862, 0.601], [-0.001, 1.808, 6.345], [-0.001, 1.822, 8.25], [1.617, 0.913, 8.771], [1.601, 0.901, 5.736], [-1.596, 4.617, 1.213], [-1.715, 4.682, 3.105], [-0.001, 3.723, 3.839], [-0.001, 3.83, 0.583], [-1.616, 4.592, 6.353], [-1.618, 4.593, 8.226], [-0.001, 3.697, 8.758], [-0.001, 3.673, 5.953], [3.181, 1.834, 1.258], [3.181, 1.839, 3.197], [4.765, 0.907, 3.828], [4.638, 0.863, 0.602], [3.181, 1.843, 6.291], [3.181, 1.854, 8.176], [4.746, 0.913, 8.772], [4.761, 0.901, 5.736], [1.594, 4.617, 1.213], [1.714, 4.681, 3.105], [3.181, 3.698, 3.757], [3.181, 3.672, 0.679], [1.614, 4.592, 6.353], [1.617, 4.593, 8.226], [3.181, 3.666, 8.813], [3.181, 3.679, 5.68], [-0.0, 1.826, 11.284], [0.0, 1.7, 13.387], [1.594, 0.906, 13.876], [1.731, 0.858, 10.634], [-1.597, 4.615, 11.264], [-1.715, 4.679, 13.157], [-0.001, 3.717, 13.889], [-0.001, 3.826, 10.654], [3.181, 1.826, 11.31], [3.181, 1.834, 13.249], [4.769, 0.906, 13.875], [4.632, 0.858, 10.634], [1.596, 4.615, 11.264], [1.714, 4.679, 13.157], [3.182, 3.693, 13.798], [3.181, 3.663, 10.712], [-0.001, 1.803, 16.434], [-0.002, 1.847, 18.34], [1.59, 0.915, 18.981], [1.565, 0.918, 15.786], [0.001, 1.839, 21.508], [-0.0, 1.838, 23.452], [1.59, 0.921, 24.073], [1.63, 0.936, 20.929], [-1.614, 4.589, 16.459], [-1.573, 4.565, 18.409], [0.004, 3.654, 18.948], [-0.0, 3.628, 15.999], [-1.576, 4.584, 21.507], [-1.583, 4.592, 23.459], [0.007, 3.672, 24.075], [0.039, 3.684, 20.854], [3.183, 1.835, 16.392], [3.185, 1.833, 18.347], [4.774, 0.912, 18.989], [4.799, 0.918, 15.782], [3.186, 1.829, 21.529], [3.183, 1.829, 23.421], [4.774, 0.913, 24.065], [4.737, 0.896, 20.947], [1.614, 4.59, 16.454], [1.574, 4.567, 18.4], [3.18, 3.659, 19.012], [3.182, 3.674, 15.719], [1.584, 4.585, 21.502], [1.582, 4.592, 23.401], [3.175, 3.674, 24.04], [3.15, 3.644, 20.966], [-0.001, 1.845, 26.644], [-0.001, 1.89, 28.562], [1.608, 0.921, 29.158], [1.551, 0.942, 26.035], [-1.592, 4.591, 26.621], [-1.564, 4.574, 28.575], [-0.001, 3.7, 29.176], [0.002, 3.635, 26.029], [3.182, 1.846, 26.605], [3.182, 1.857, 28.54], [4.755, 0.922, 29.161], [4.813, 0.939, 26.029], [1.591, 4.592, 26.628], [1.563, 4.574, 28.579], [3.182, 3.677, 29.2], [3.179, 3.682, 25.989]]}, "run_times": ["r²SCAN+rVV10 relaxation of a strained layer in VASP, 2 runs (32 atoms): 1,285 to 1,568 s each on 16 vCPUs (AMD EPYC).", "r²SCAN and HSE06 levels of a strained layer in VASP, 2 runs (32 atoms): 1,230 to 2,444 s each on 16 vCPUs (AMD EPYC).", "r²SCAN levels of a strained layer, without and with spin–orbit coupling, in VASP, 2 runs (32 atoms): 554 to 875 s each on 16 vCPUs (AMD EPYC, Intel Xeon).", "r²SCAN relaxation of the superlattice in VASP, 2 runs (96 atoms): 1,396 to 4,526 s each on 60 vCPUs (AMD EPYC, Intel Xeon)."]}